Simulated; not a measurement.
{"material": "amorphous SiO₂/largely crystalline HfO₂ with an oxide layer of 50% Po and 50% Ti", "family": "dipole layers between amorphous silica and largely crystalline hafnia", "design": {"dopant": "Po", "codopant": "Ti", "share": 50}, "added_cations_1e14_per_cm2": {"Po": 3.63, "Ti": 3.63}, "method": "Learned potentials made this structure. NEP89 quenched the two films, and PET-MAD relaxed them, and then, with every mass set to 25 u, melted the middle of the stack at 5000 K, held it at 3200 K for 4.5 ps, cooled it to 1400 K in 9 ps and then to 100 K, and relaxed it. r²SCAN at 500 eV (PAW, Γ point, dipole correction) then relaxed it for up to 12 steps, towards 0.12 eV/Å. Atoms tagged 0 stayed where the potentials put them, and those tagged 2 moved as one body. The undoped stacks' and crystalline oxides' values were calculated beforehand in the DFT code, with the same PAW files. A threshold shift is the vacuum step of a blank, which is the same stack with a layer of HfO₂, less this stack's.", "check_against_measurements": "This method missed its check: for six elements, differences between mean shifts were 0.32 V off, where 0.25 was allowed and predicting no change gives 0.44. That supports a large change's direction, and not its size. The other quantities are unchecked. No measured shift was compared for Po. Measured with Ti alone, in other stacks: about +0.25 V for 1 nm of its oxide (Maeng et al., Applied Physics Letters 96, 082905, 2010).", "limits": "There is no silicon channel, gate metal or fixed charge, and the layer was put at the interface by hand. The potentials have no explicit long-range electrostatics. PET-MAD's energies favour large dipoles more than r²SCAN's do, so it probably exaggerates differences between layers. The slab's free faces can set its gap. The melt's height is fixed by an assumed volume for each oxide, which the added thickness mostly repeats.", "note": "This is one small glass. Its step scatters from glass to glass by 0.6 to 1.2 V, depending on the layer, so only the mean of many is a prediction. A state's shares are as the DFT code divides it among the atoms, and another division would give other shares.", "zero_of_the_shifts": "The blank only adds HfO₂ to HfO₂, which should shift nothing, yet its vacuum step lies 0.26 ± 0.05 V from that of the stack with no layer, for an unknown cause. So the zero of these shifts is unsure by about that much, and those from the blank were mostly more negative than the measured ones.", "threshold_shift_of_all_cells_V": {"mean": -0.823, "standard_error": 0.069, "cells": 125, "mean_from_the_stack_with_no_layer": -0.55}, "r2SCAN": {"vacuum_step_hafnia_less_silica_eV": 0.473, "slab_gap_eV": 2.461, "highest_filled_state_shares": {"O": 0.95, "Si": 0.0, "Hf": 0.05, "Po": 0.0, "Ti": 0.0}, "lowest_empty_state_shares": {"O": 0.48, "Si": 0.05, "Hf": 0.0, "Po": 0.46, "Ti": 0.0}, "threshold_shift_V": -1.439, "largest_force_left_eV_per_angstrom": 0.06, "dopants": {"Po": {"effective_coordination_number": 3.58, "oxygen_bond_angstrom": 2.051, "share_of_its_oxygens_on_Si": 0.46, "share_of_its_oxygens_on_Hf": 0.31}, "Ti": {"effective_coordination_number": 4.17, "oxygen_bond_angstrom": 1.888, "share_of_its_oxygens_on_Si": 0.44, "share_of_its_oxygens_on_Hf": 0.56}}, "Si_O_Si_bridges": 39, "oxygens_on_one_Si": 18, "O_O_bonds": 0}, "HSE06_on_that_structure": {"vacuum_step_hafnia_less_silica_eV": 0.458, "slab_gap_eV": 3.447}, "structure_from_the_learned_potentials": {"cell_angstrom": [10.5, 10.5, 29.0], "elements": "O Si Si Si O O O Si O O O O O O O Si O O Si Si O O Si O O Si O O Si O Si O Si O Si O O O Si O O O O O Si Si O O O Si O O O O Si O O Si O O O O O Si O Si O Si Si Si O O O O Hf O O O Hf Hf O Hf O Hf Hf O O Hf O O O O Hf O O O O Hf Hf O O O Hf O O Hf O O O O Hf O Hf Hf O O Hf Hf Hf O O O O O O O O O Hf O O Hf Hf Hf Hf O O O O Hf O O O O O Po O O Ti O O O O Po O O O O O O O O O Ti Ti Po Ti Po", "tags": "000101011001010100111011011100010111100000010000100101010111101011000101121212111112222212121112122222221121222112121211212212111121221211222111111111111111111111111111", "positions_angstrom": [[7.743, 0.365, 5.475], [9.655, 6.299, 8.094], [7.18, 1.645, 6.35], [9.769, 8.137, 10.673], [1.966, 5.513, 5.677], [2.504, 3.788, 9.543], [10.245, 7.582, 7.309], [0.501, 0.501, 9.913], [9.961, 1.61, 10.484], [6.762, 8.245, 5.28], [7.498, 1.3, 7.928], [0.12, 3.375, 13.703], [8.402, 5.485, 7.443], [3.476, 9.551, 13.692], [0.429, 5.288, 8.015], [1.136, 2.216, 13.201], [3.124, 0.401, 6.701], [3.268, 7.054, 7.439], [0.166, 4.745, 14.555], [1.873, 4.144, 10.968], [2.631, 7.847, 10.591], [9.973, 4.476, 5.724], [3.651, 6.66, 11.033], [4.405, 9.652, 10.462], [5.882, 6.712, 7.268], [2.319, 9.247, 16.95], [10.11, 9.551, 9.908], [6.983, 10.098, 10.083], [1.796, 0.036, 7.571], [5.55, 1.588, 6.151], [4.544, 6.226, 8.026], [0.404, 7.559, 11.632], [3.195, 3.532, 8.118], [9.348, 6.901, 9.586], [0.845, 4.286, 17.434], [1.068, 4.392, 15.842], [8.009, 5.714, 11.831], [1.057, 1.199, 8.466], [6.973, 10.341, 8.477], [4.412, 6.795, 5.141], [4.245, 4.676, 7.644], [9.366, 8.758, 5.289], [4.045, 2.17, 8.226], [0.312, 4.689, 10.962], [7.913, 9.271, 5.87], [8.308, 4.665, 6.046], [7.144, 5.593, 5.242], [2.264, 9.379, 8.617], [1.86, 2.811, 11.867], [2.872, 6.86, 5.862], [5.365, 10.351, 8.119], [4.51, 6.319, 9.657], [7.734, 9.245, 7.518], [1.837, 0.025, 10.786], [6.051, 6.814, 5.656], [4.796, 1.782, 15.859], [7.751, 3.126, 6.02], [5.878, 9.261, 11.053], [8.56, 8.344, 11.745], [4.301, 7.185, 12.425], [9.995, 7.981, 14.509], [1.903, 3.441, 7.106], [7.192, 0.466, 16.671], [0.908, 4.65, 6.583], [3.469, 8.358, 17.731], [2.838, 9.375, 10.145], [0.64, 10.018, 6.6], [0.274, 8.526, 6.109], [4.538, 0.976, 7.269], [7.398, 7.224, 12.124], [1.712, 7.989, 5.471], [6.213, 4.467, 14.293], [5.529, 9.551, 15.321], [2.247, 5.764, 22.038], [0.046, 2.221, 19.546], [10.22, 2.269, 21.831], [9.671, 0.632, 18.597], [2.248, 9.264, 22.04], [4.761, 2.076, 19.756], [4.424, 5.423, 19.795], [1.148, 2.807, 17.979], [7.33, 5.685, 15.346], [9.791, 4.621, 17.91], [3.713, 9.263, 23.438], [6.378, 0.52, 22.336], [7.493, 2.271, 22.039], [4.965, 5.769, 21.854], [6.378, 7.518, 22.336], [8.398, 5.948, 19.528], [5.008, 0.517, 23.811], [1.64, 8.068, 15.968], [7.823, 4.02, 23.855], [10.384, 9.393, 19.57], [3.552, 3.674, 19.782], [8.342, 9.324, 19.493], [7.49, 9.27, 22.041], [4.404, 5.741, 17.782], [3.713, 2.263, 23.438], [8.97, 2.268, 23.419], [10.262, 7.519, 23.786], [7.822, 0.521, 23.854], [10.218, 5.768, 21.831], [3.712, 5.763, 23.436], [4.965, 9.269, 21.855], [3.568, 7.237, 20.068], [4.632, 8.817, 19.751], [2.565, 7.513, 23.854], [8.459, 2.607, 19.265], [2.565, 4.013, 23.854], [5.008, 7.515, 23.811], [1.133, 0.514, 22.319], [6.031, 9.196, 18.222], [5.036, 0.196, 17.148], [1.133, 4.013, 22.316], [6.996, 6.023, 17.349], [2.565, 0.513, 23.859], [7.688, 4.292, 18.397], [8.97, 5.767, 23.418], [10.426, 5.916, 19.574], [6.189, 7.479, 20.116], [10.263, 4.015, 23.787], [1.094, 5.792, 13.716], [10.26, 0.518, 23.786], [5.008, 4.017, 23.812], [0.779, 7.61, 20.233], [4.966, 2.27, 21.855], [6.337, 0.656, 20.315], [0.113, 0.928, 13.006], [7.673, 0.691, 18.751], [7.359, 3.712, 16.448], [2.248, 2.262, 22.04], [7.596, 7.638, 18.514], [1.132, 7.514, 22.316], [8.969, 9.268, 23.419], [6.393, 2.637, 14.916], [7.492, 5.769, 22.039], [2.303, 1.748, 14.176], [6.146, 4.143, 19.91], [7.823, 7.518, 23.853], [6.378, 4.019, 22.337], [10.218, 9.268, 21.831], [0.992, 0.536, 20.258], [9.74, 7.662, 18.157], [7.936, 1.494, 14.175], [5.112, 1.709, 13.456], [7.708, 9.714, 15.113], [2.793, 5.359, 11.484], [0.639, 4.118, 20.244], [3.893, 0.875, 14.384], [9.641, 10.068, 16.054], [5.987, 9.522, 12.626], [3.983, 0.29, 19.055], [6.933, 7.191, 13.692], [8.868, 4.327, 10.649], [5.913, 1.871, 18.169], [4.097, 7.086, 15.285], [6.34, 7.672, 10.937], [1.618, 5.637, 17.996], [3.116, 10.46, 16.285], [8.05, 8.029, 16.323], [8.23, 3.038, 12.052], [9.194, 5.281, 14.892], [1.012, 9.495, 17.826], [4.762, 8.348, 13.858], [3.264, 6.661, 16.839], [8.709, 1.044, 12.263], [10.161, 8.451, 16.438], [1.216, 7.792, 13.526]]}, "structure_after_r2SCAN": {"cell_angstrom": [10.5, 10.5, 29.0], "elements": "O Si Si Si O O O Si O O O O O O O Si O O Si Si O O Si O O Si O O Si O Si O Si O Si O O O Si O O O O O Si Si O O O Si O O O O Si O O Si O O O O O Si O Si O Si Si Si O O O O Hf O O O Hf Hf O Hf O Hf Hf O O Hf O O O O Hf O O O O Hf Hf O O O Hf O O Hf O O O O Hf O Hf Hf O O Hf Hf Hf O O O O O O O O O Hf O O Hf Hf Hf Hf O O O O Hf O O O O O Po O O Ti O O O O Po O O O O O O O O O Ti Ti Po Ti Po", "tags": "000101011001010100111011011100010111100000010000100101010111101011000101121212111112222212121112122222221121222112121211212212111121221211222111111111111111111111111111", "positions_angstrom": [[7.743, 0.365, 5.475], [9.655, 6.299, 8.094], [7.18, 1.645, 6.35], [9.819, 8.157, 10.656], [1.966, 5.513, 5.677], [2.514, 3.806, 9.53], [10.245, 7.582, 7.309], [0.523, 0.518, 9.918], [9.999, 1.648, 10.453], [6.762, 8.245, 5.28], [7.498, 1.3, 7.928], [0.136, 3.355, 13.603], [8.402, 5.485, 7.443], [3.617, 9.558, 13.677], [0.429, 5.288, 8.015], [1.169, 2.183, 13.154], [3.124, 0.401, 6.701], [3.268, 7.054, 7.439], [0.254, 4.723, 14.463], [1.908, 4.157, 10.971], [2.69, 7.842, 10.563], [9.973, 4.476, 5.724], [3.713, 6.663, 11.028], [4.444, 9.652, 10.458], [5.882, 6.712, 7.268], [2.523, 9.239, 16.833], [10.13, 9.577, 9.887], [7.01, 10.11, 10.066], [1.796, 0.036, 7.571], [5.55, 1.588, 6.151], [4.544, 6.226, 8.026], [0.47, 7.589, 11.585], [3.195, 3.532, 8.118], [9.368, 6.916, 9.574], [1.076, 4.272, 17.304], [1.183, 4.309, 15.702], [8.11, 5.749, 11.805], [1.057, 1.199, 8.466], [6.973, 10.341, 8.477], [4.412, 6.795, 5.141], [4.245, 4.676, 7.644], [9.366, 8.758, 5.289], [4.045, 2.17, 8.226], [0.347, 4.705, 10.946], [7.913, 9.271, 5.87], [8.308, 4.665, 6.046], [7.144, 5.593, 5.242], [2.264, 9.379, 8.617], [1.913, 2.803, 11.833], [2.872, 6.86, 5.862], [5.365, 10.351, 8.119], [4.562, 6.324, 9.643], [7.734, 9.245, 7.518], [1.87, 0.026, 10.774], [6.051, 6.814, 5.656], [4.937, 1.788, 15.79], [7.751, 3.126, 6.02], [5.924, 9.256, 11.044], [8.623, 8.381, 11.74], [4.388, 7.206, 12.382], [10.157, 8.032, 14.412], [1.903, 3.441, 7.106], [7.375, 0.486, 16.552], [0.908, 4.65, 6.583], [3.661, 8.354, 17.619], [2.872, 9.377, 10.141], [0.64, 10.018, 6.6], [0.274, 8.526, 6.109], [4.538, 0.976, 7.269], [7.464, 7.252, 12.1], [1.712, 7.989, 5.471], [6.298, 4.478, 14.26], [5.726, 9.486, 15.276], [2.559, 5.79, 21.93], [0.315, 2.238, 19.46], [10.532, 2.295, 21.724], [9.934, 0.654, 18.519], [2.56, 9.291, 21.933], [5.05, 2.144, 19.672], [4.751, 5.489, 19.722], [1.41, 2.812, 17.871], [7.45, 5.675, 15.312], [10.048, 4.643, 17.81], [4.025, 9.289, 23.331], [6.69, 0.546, 22.229], [7.805, 2.297, 21.931], [5.277, 5.795, 21.747], [6.69, 7.544, 22.229], [8.656, 5.955, 19.436], [5.32, 0.543, 23.703], [1.825, 8.107, 15.821], [8.135, 4.046, 23.748], [10.647, 9.424, 19.491], [3.86, 3.753, 19.699], [8.599, 9.328, 19.354], [7.802, 9.296, 21.934], [4.648, 5.762, 17.683], [4.025, 2.289, 23.331], [9.282, 2.294, 23.312], [10.574, 7.545, 23.678], [8.134, 0.547, 23.746], [10.53, 5.794, 21.724], [4.024, 5.789, 23.329], [5.277, 9.295, 21.748], [3.844, 7.276, 19.956], [4.905, 8.861, 19.694], [2.877, 7.539, 23.747], [8.729, 2.623, 19.155], [2.877, 4.04, 23.747], [5.32, 7.541, 23.704], [1.445, 0.54, 22.212], [6.253, 9.2, 18.123], [5.24, 0.212, 17.094], [1.445, 4.039, 22.209], [7.189, 6.008, 17.307], [2.877, 0.539, 23.752], [7.961, 4.299, 18.316], [9.282, 5.793, 23.311], [10.676, 5.932, 19.494], [6.444, 7.475, 20.008], [10.575, 4.041, 23.68], [1.18, 5.764, 13.616], [10.572, 0.544, 23.679], [5.32, 4.043, 23.705], [1.049, 7.628, 20.102], [5.278, 2.296, 21.748], [6.634, 0.688, 20.195], [0.13, 0.91, 12.925], [7.937, 0.713, 18.632], [7.57, 3.718, 16.342], [2.56, 2.288, 21.933], [7.837, 7.646, 18.422], [1.444, 7.54, 22.209], [9.281, 9.294, 23.311], [6.518, 2.651, 14.877], [7.804, 5.795, 21.932], [2.336, 1.697, 14.118], [6.441, 4.141, 19.816], [8.135, 7.544, 23.746], [6.69, 4.045, 22.23], [10.53, 9.294, 21.724], [1.279, 0.552, 20.143], [9.973, 7.636, 18.028], [8.022, 1.482, 14.082], [5.201, 1.712, 13.387], [7.882, 9.676, 15.065], [2.846, 5.367, 11.466], [0.928, 4.148, 20.116], [3.979, 0.892, 14.329], [9.791, 10.063, 16.014], [6.123, 9.55, 12.592], [4.252, 0.328, 18.983], [7.003, 7.218, 13.662], [8.919, 4.352, 10.639], [6.16, 1.897, 18.053], [4.242, 7.068, 15.186], [6.423, 7.682, 10.888], [1.887, 5.646, 17.765], [3.321, 10.472, 16.213], [8.218, 8.006, 16.232], [8.242, 3.053, 11.98], [9.311, 5.326, 14.798], [1.223, 9.482, 17.716], [4.9, 8.335, 13.885], [3.455, 6.634, 16.805], [8.73, 1.072, 12.206], [10.366, 8.459, 16.354], [1.35, 7.741, 13.446]]}, "run_times": ["melt and quench of 2 cells with the learned potential PET-MAD, 64 runs (168 atoms): 2,137 to 4,847 s each on 4 vCPUs (AMD EPYC, Intel Xeon).", "r²SCAN relaxation, 127 runs (168 atoms): 443 to 2,405 s each on 16 vCPUs (AMD EPYC, Intel Xeon).", "HSE06 single point, 4 runs (168 atoms): 873 to 1,854 s each on 16 vCPUs (AMD EPYC, Intel Xeon)."]}